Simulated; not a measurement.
{"formula": "ZrB12", "space_group": "Fm-3m", "property": "the elastic constants, and the bulk, shear and Young's moduli, in a hybrid", "method": {"name": "small strains in a hybrid, starting from the crystal as relaxed in HSEsol", "program": "dft", "run_in": "HSEsol", "as_run": ["The DFT code strained the relaxed crystal in HSEsol. Its stresses are corrected for a coarse k-mesh by runs of r²SCAN. r²SCAN has next to no gap there, so a second coarse mesh checks that correction."], "in_general": "The crystal is strained slightly along each independent direction, in the hybrid that relaxed it and its own magnetic order. Each cell's atoms are relaxed on a coarse k-mesh, and r²SCAN's change of stress on a fine one corrects for that, except in a magnetic or correlated insulator, or where a strain nearly closes r²SCAN's gap. The moduli are Hill's means at 0 K. The DFT code relaxes the crystal and each strained cell's atoms, and gives the stresses. Our own scripts combine them and fit the constants.", "caveats": ["Those differ slightly, which adds to the error of any difference between the runs, and can by itself fail a check."]}, "structure": {"cell": {"a": 7.344}, "sites": [["Zr", "4a", 0, 0, 0], ["B", "48i", 0.5, 0.1697, 0.1697]], "relaxed_in": "HSEsol", "starting_structure": "a measured one from the Crystallography Open Database"}, "values": {"bulk_modulus_in_GPa": 250, "shear_modulus_in_GPa": 222, "Young's_modulus_in_GPa": 514}, "notes_on_the_results": {"notes": ["The DFT code strained the relaxed crystal in HSEsol. Its stresses are corrected for a coarse k-mesh by runs of r²SCAN. r²SCAN has next to no gap there, so a second coarse mesh checks that correction.", "Elastic constants in GPa (atoms relaxed under strains of about 2%): C₁₁ = 465, C₁₂ = 143, C₄₄ = 275.", "A polycrystal, by Hill's mean: bulk modulus 250 GPa, shear modulus 222 GPa, Young's modulus 514 GPa, Poisson's ratio 0.16.", "With 216 k-points on the coarse mesh in place of 125, the bulk and shear moduli are 250 and 224 GPa, and single strains' stiffnesses move by up to 3%.", "Held at HSEsol's lattice and not its own, and with its atoms relaxed, r²SCAN gives a bulk modulus of 257 GPa and a shear modulus of 224 GPa."], "on_the_method": {"caveats": ["With 216 k-points on the coarse mesh in place of 125, the bulk and shear moduli are 250 and 224 GPa, and single strains' stiffnesses move by up to 3%."]}}, "run_times": {"this_calculation": ["r²SCAN relaxation in a fixed cell for the elastic constants, 3 runs (13 atoms, 11×11×11 k-mesh): from 6 s (3 steps) to 28 s (5 steps) on 16 vCPUs, summing to 49 s.", "HSEsol relaxation in a fixed cell for the elastic constants, 2 runs (13 atoms, 5×5×5 k-mesh): 48 s (4 steps) and 66 s (3 steps) on 16 vCPUs (AMD EPYC).", "r²SCAN single point for the elastic constants, 4 runs (13 atoms): from 4 s (5×5×5 k-mesh) to 5 s (6×6×6 k-mesh) on 4 vCPUs (AMD EPYC), summing to 19 s.", "r²SCAN single point for the elastic constants, 2 runs (13 atoms, 11×11×11 k-mesh): 3 to 5 s each on 16 vCPUs (AMD EPYC).", "HSEsol single point for the elastic constants, 2 runs (13 atoms, 6×6×6 k-mesh): 21 to 22 s each on 16 vCPUs (AMD EPYC).", "Together these used 58 vCPU-minutes."]}}